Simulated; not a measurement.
{"formula": "HfTiCu", "space_group": "I4mm", "property": "electric field gradients and quadrupole couplings", "method": {"name": "r²SCAN", "program": "dft", "known_error": "In our tests on 74 crystals, 83 quadrupole couplings of various elements lay typically 10% from the measured ones, and within 25% four times in five, though small ones can be far off."}, "notes": ["The gradients are for atoms at rest. Vzz is the tensor's principal value of largest size. A coupling is the size of eQVzz/h, for the isotope's tabulated quadrupole moment Q (Stone, IAEA, INDC(NDS)-0833, 2021).", "Spin–orbit coupling is left out, which can move the gradients at and beside Hf. In our tests it moved some heavy elements' by next to nothing, and Bi's in Bi₂Se₃ by over half."], "caution": "Some of these results are doubtful; see the notes after them.", "structure": {"cell": {"a": 3.057, "c": 10.813}, "sites": [["Hf", "2a", 0, 0, 0], ["Ti", "2a", 0, 0, 0.3161], ["Cu", "2a", 0, 0, 0.6737]], "relaxed_in": "r²SCAN", "starting_structure": "a calculated one from the Open Quantum Materials Database"}, "values": {"sites": {"Hf": {"Vzz_1e21_V_per_m2": -4.67, "asymmetry": 0.0, "isotope": "177Hf", "quadrupole_coupling_size_MHz": 381, "highest_NQR_line_MHz": 81.6}, "Ti": {"Vzz_1e21_V_per_m2": -0.02}, "Cu": {"Vzz_1e21_V_per_m2": -4.21, "asymmetry": 0.0, "Vzz_axis": "along c", "isotope": "63Cu", "quadrupole_coupling_size_MHz": 22.4, "highest_NQR_line_MHz": 11.2}}}, "ground_state": {"method": "r²SCAN", "program": "dft", "energy_above_hull_meV_per_atom": 17, "magnetic_order": "none"}, "notes_on_the_results": {"notes": ["By Löwdin's projections, Cu's d orbitals hold 9.66 electrons, and dxy + dx²−y² − (dxz + dyz)/2 − dz² is −0.02, with z along the axis of Vzz. These counts move charge from anions to cations, so they compare only between sites with like neighbours, and to about 0.03 electron. A positive imbalance makes Vzz more positive, but uneven p orbitals, which aren't counted, often outweigh it.", "At Hf and Ti, a coarser mesh of k-points may change the gradient by up to a quarter, or by 0.04 × 10²¹ V/m² where it is small.", "At Ti the asymmetry comes out as 0.00, and 49Ti's coupling and highest NQR line as 0.101 and 0.022 MHz. Only Vzz is given as a value, and it shows only that the gradient is near zero, since in a metal so small a one may be mostly the k-mesh's noise.", "The remaining notes are on the crystal's structure and ground state.", "Another structure of this formula, one from OQMD in space group P4/nmm, lies 6 meV per atom below the crystal."]}, "run_times": {"this_property": ["r²SCAN single point with electric field gradients (3 atoms, 21,600 k-points): 23 s on 16 vCPUs (AMD EPYC).", "r²SCAN single point with electric field gradients (3 atoms, 8,000 k-points): 51 s on 4 vCPUs (AMD EPYC).", "r²SCAN single point (3 atoms, 4,096 k-points): 38 s on 4 vCPUs (AMD EPYC).", "Together these used 12 vCPU-minutes."]}}